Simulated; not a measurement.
{"formula": "Hf3Mn2Co", "space_group": "Pmmm", "property": "magnetocrystalline anisotropy and orbital moments", "method": {"name": "r²SCAN with spin–orbit coupling, in the projected form, by second variation, summed by tetrahedra", "program": "dft", "known_error": "On 20 ferromagnetic metals in our tests, given their measured structures and orders, it had the measured easy direction for 16 and the anisotropy constant within a factor of two for 10, but another order can reverse its sign. r²SCAN has no unique form for spins that can tilt. On 60 random magnets with small cells, in the DFT code but with smearing, older PAW data and coarser k-meshes, the spin–orbit part in its multicollinear form, which we trust less, differed from the projected form's by a median of 21%, and had the other sign for 6. In the projected form, second variation came within 10% of self-consistent runs for 56 of the 58 of those that had both."}, "notes": ["The anisotropy field is 2K/M, the magnetic hardness is √(K/μ₀M²), and the bound on the energy product is for a coercivity as large as that field.", "With so heavy an element, second variation can be a third off a self-consistent result.", "The remaining notes are on the crystal's structure and ground state.", "r²SCAN puts the magnetic metals Cr, Fe and Co too low in energy beside many of their compounds, so one that has been made can seem unstable, most of all where that element is among its competing phases.", "r²SCAN can give a metal moments that are too large, or that the real one lacks, and can choose the wrong order."], "structure": {"cell": {"a": 3.186, "b": 6.399, "c": 9.528}, "sites": [["Hf", "2m", 0, 0.2321, 0], ["Hf", "4u", 0, 0.2459, 0.3331], ["Mn", "2s", 0.5, 0, 0.1731], ["Mn", "2t", 0.5, 0.5, 0.1531], ["Co", "1d", 0.5, 0, 0.5], ["Co", "1h", 0.5, 0.5, 0.5]], "relaxed_in": "r²SCAN", "starting_structure": "a calculated one from the Alexandria database"}, "values": {"anisotropy_constant_MJ_per_m3": 2.11, "anisotropy_energy_meV_per_magnetic_atom": 0.64, "easy_axis": "b", "hard_axis": "c", "direction_is_clear_of_the_k_point_error": true, "anisotropy_field_T": 21, "magnetic_hardness_parameter": 6.56, "bound_on_the_energy_product_kJ_per_m3": 12, "spin_magnetisation_T": 0.25, "orbital_moments_μB": {"spins along b": {"Hf1": -0.027, "Hf2": -0.015, "Mn2": -0.044, "Co2": 0.068, "Co1": 0.058}, "spins along a": {"Hf1": -0.028, "Hf2": -0.02, "Mn2": -0.034, "Co2": 0.075, "Co1": 0.061}}}, "ground_state": {"method": "r²SCAN", "program": "dft", "energy_above_hull_meV_per_atom": 96, "magnetic_order": "ferrimagnetic"}, "notes_on_the_results": {"notes": ["In the calculated order, spins are parallel out to 2.92 Å, and opposed in all of the Co1–Co2 pairs at 3.20 Å and in none of the Co2–Mn2 pairs at 3.31 Å. An element's sites are numbered as they come in the structure. The real crystal's pattern can be another.", "Spin–orbit coupling is added to the collinear state by second variation. In r²SCAN the spin moments within atomic spheres are Hf1 −0.22, Hf2 −0.12, Mn2 2.99, Co2 1.39, Co1 −1.36 μB. The magnetic atoms are taken to be those of Mn2, Co2 and Co1.", "The easiest direction is b. Spins along a cost 0.64 meV per magnetic atom more, and along c, the hardest, 0.93. The barrier between the first two is K = 2.11 MJ/m³, to within about 0.22 from the k-points and how they are summed.", "In meV per magnetic atom, the energy along a less that along b is made of +0.81 from spin–orbit coupling in second variation with smearing, −0.13 from removing the smearing and −0.03 from the dipolar fields between the atoms (without a sample's shape). Half the change in each element's spin–orbit energy is Hf +0.92, Mn −0.11, Co −0.04. That splits what two elements cause together equally between them, and would add up to the first part if second order were exact.", "Orbital moments are means over a site's atoms, projected on orthogonalised (Löwdin) atomic orbitals, in second variation, and positive where parallel to the atom's spin.", "The dipolar part is summed over the spin density of the run without spin–orbit coupling. It leaves out each atom's field on itself, taking an atom to be all the points that lie nearest to it.", "In its projected form, r²SCAN sees the spin density only along the direction that is being tested, so a tilt of the spins away from that direction has no exchange field.", "The finest k-mesh has 5,400 points. The directions' energies are summed on it by tetrahedra, which have no smearing but converge more slowly with the k-mesh. The density, the spin and orbital moments and the elements' shares have a Gaussian smearing of 0.1 eV. The PAW data and the cutoff, of 561 eV, are the defaults of the DFT code.", "The anisotropy is for 0 K, and includes the dipolar energy. We haven't tested the orbital moments against measurements. The anisotropy belongs to the distorted crystal, and can be quite different in space group P4/mmm, with which the relaxation began.", "The remaining notes are on the crystal's structure and ground state.", "The crystal's relaxation began in space group P4/mmm with 6 atoms in the primitive cell, and didn't keep that symmetry."]}, "run_times": {"this_property": ["r²SCAN single point (12 atoms, 200 k-points, spin-polarised): 68 s on 8 vCPUs (Intel Xeon).", "NumPy and SciPy, dipolar sum over the spin density: 9 s on 8 vCPUs (Intel Xeon).", "r²SCAN single point with force-theorem magnetic anisotropy, continued from the converged state, 2 runs (12 atoms, 200 k-points, spin-polarised): 11 min (1,600-point k-mesh for the non-self-consistent bands) and 25 min (5,400-point k-mesh for the non-self-consistent bands) on 8 vCPUs (Intel Xeon).", "Together these used 4.9 vCPU-hours."]}}